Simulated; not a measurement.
{"formula": "HoOF", "space_group": "R-3m", "property": "effective masses", "method": {"name": "r²SCAN without spin–orbit coupling or phonons, as the bare bands' conductivity masses, averaged over each edge's carriers at 300 K", "program": "Our DFT code and BoltzTraP2 26.3.1", "known_error": "We have no test with 4f electrons in the core, and in our tests against HSE06 with spin–orbit coupling, r²SCAN's mean masses were 8% off for the electrons of 12 semiconductors and 13% off for the holes of nine, which were mostly too light."}, "notes": ["A carrier's mass is the harmonic mean over directions.", "The distance to the next band is the least at one k-point, among the states within 0.1 eV of the edge.", "Real 4f levels, which are left out, can lie within the gap, and then take the place of a band edge.", "Values are capped at 50 mₑ. A heavier mass is only rough, and the interpolation's noise can make it far too light.", "Coordinates of k are in the reciprocal axes of the conventional cell.", "The remaining notes are on the crystal's structure and ground state.", "Ho is calculated as trivalent, with its 4f electrons held in the core, so their moment and levels are left out. Its PAW file is pslibrary's, regenerated with an added f projector that was set by agreement with VASP.", "The gap in r²SCAN is usually too narrow, but the 4f levels that are left out, above all Pr's and Tb's, can really lie inside a wide gap, and make the real one narrower still."], "caution": "The crystal's structure or ground state is in some doubt; see the notes after the results.", "values": {"electron_mass_mₑ": 1.3, "electron_masses_by_direction_mₑ": {"in the ab plane": 0.9, "along c": "over 50"}, "electron_density_of_states_mass_mₑ": 5.2, "effective_density_of_conduction_states_at_300_K_per_cm3": 3e+20, "conduction_bottom_at": "near k = (0.34, 0.34, 0)", "distance_to_the_next_conduction_band_eV": 1.65, "hole_mass_mₑ": 2.8, "hole_masses_by_direction_mₑ": {"in the ab plane": 1.9, "along c": "over 50"}, "hole_density_of_states_mass_mₑ": 8.5, "effective_density_of_valence_states_at_300_K_per_cm3": 6.3e+20, "valence_top_at": "near k = (0.34, 0.34, 0)", "distance_to_the_next_valence_band_eV": 0.4}, "structure": {"cell": {"a": 3.765, "c": 18.729}, "sites": [["Ho", "6c", 0, 0, 0.2416], ["O", "6c", 0, 0, 0.1212], ["F", "6c", 0, 0, 0.3695]], "relaxed_in": "r²SCAN", "starting_structure": "a calculated one from the Materials Project"}, "ground_state": {"method": "r²SCAN", "program": "our DFT code", "energy_above_hull_meV_per_atom": 0, "magnetic_order_without_4f_moments": "none"}, "notes_on_the_results": {"notes": ["Electrons, whose edge lies at a point near k = (0.34, 0.34, 0): 0.90 mₑ in the ab plane and 99 along c, with a harmonic mean of 1.35. Their density-of-states mass, with all bands and valleys, is 5.23 mₑ. At the edge's own wavevector, the next band lies 1.91 eV higher. Among the states within 0.1 eV of the edge, that vertical distance falls to about 1.65 eV.", "Holes, whose edge lies at a point near k = (0.34, 0.34, 0): 1.87 mₑ in the ab plane and 250 along c, with a harmonic mean of 2.79. Their density-of-states mass, with all bands and valleys, is 8.53 mₑ. At the edge's own wavevector, the next band lies 0.67 eV lower. Among the states within 0.1 eV of the edge, that vertical distance falls to about 0.40 eV.", "The remaining notes are on the crystal's structure and ground state.", "Only estimates put some other structures of this formula higher, so one may still be lower. They rest on stored DFT results in VASP's r²SCAN, shifted by a fit to the scale of our DFT code's r²SCAN. Only the shift depends on structures that a learned potential relaxed."]}, "run_times": {"this_property": ["Our DFT code, r²SCAN single point with band energies, 6 runs (6 atoms, 108 k-points): from 3 s (bands at 2 k-points) to 9 s (bands at 222 k-points) on 4 vCPUs (AMD EPYC), summing to 34 s.", "BoltzTraP2, band interpolation and Boltzmann transport (6 atoms, 3 bands, 547 irreducible k-points): 11 s on 4 vCPUs (Intel Xeon).", "Together these used 3.0 vCPU-minutes."]}}